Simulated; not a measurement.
{"formula": "Pt6Cu5Au", "space_group": "Immm", "property": "electric field gradients and quadrupole couplings", "method": {"name": "r²SCAN", "program": "dft", "known_error": "These runs use's own PAW data, which differ from the ground state's."}, "notes": ["The gradients are for atoms at rest. Vzz is the tensor's principal value of largest size. A coupling is the size of eQVzz/h, for the isotope's tabulated quadrupole moment Q (Stone, IAEA, INDC(NDS)-0833, 2021). A site's number counts its element's sites in the structure's order.", "Spin–orbit coupling is left out, which can move the gradients at and beside Pt and Au. In our tests it moved some heavy elements' by next to nothing, and Bi's in Bi₂Se₃ by over half."], "caution": "Some of these results are doubtful; see the notes after them.", "values": {"sites": {"Pt1": {"Vzz_1e21_V_per_m2": -3.14, "asymmetry": 0.81}, "Pt2": {"Vzz_1e21_V_per_m2": null}, "Cu1": {"Vzz_1e21_V_per_m2": 0.64, "asymmetry": 0.33, "isotope": "63Cu", "quadrupole_coupling_size_MHz": 3.4, "highest_NQR_line_MHz": 1.73}, "Cu2": {"Vzz_1e21_V_per_m2": -0.75, "asymmetry": 0.29, "isotope": "63Cu", "quadrupole_coupling_size_MHz": 3.97, "highest_NQR_line_MHz": 2.01}, "Cu3": {"Vzz_1e21_V_per_m2": null}, "Au": {"Vzz_1e21_V_per_m2": -5.84, "asymmetry": 0.44, "Vzz_axis": "along b", "isotope": "197Au", "quadrupole_coupling_size_MHz": 77.3, "highest_NQR_line_MHz": 39.9}}}, "structure": {"cell": {"a": 3.91, "b": 7.339, "c": 11.695}, "sites": [["Pt", "4g", 0, 0.2303, 0], ["Pt", "8l", 0, 0.2611, 0.3307], ["Cu", "2b", 0, 0.5, 0.5], ["Cu", "4i", 0, 0, 0.1738], ["Cu", "4j", 0.5, 0, 0.3362], ["Au", "2c", 0.5, 0.5, 0]], "relaxed_in": "r²SCAN", "starting_structure": "a calculated one from the Alexandria database"}, "ground_state": {"method": "r²SCAN", "program": "dft", "energy_above_hull_meV_per_atom": 52, "magnetic_order": "none"}, "notes_on_the_results": {"notes": ["In 10²¹ V/m², Vzz comes out as −2.02 (asymmetry 0.48) at Pt2 and +0.3 (asymmetry 0.26) at Cu3. That isn't given as a value, since it changes much with the k-points.", "At Au, a coarser mesh of k-points changes the gradient by 7%.", "By Löwdin's projections in the DFT code, Au's d orbitals hold 9.66 electrons, and dxy + dx²−y² − (dxz + dyz)/2 − dz² is +0.04, with z along the axis of Vzz. These counts move charge from anions to cations, so they compare only between sites with like neighbours, and to about 0.03 electron. A positive imbalance makes Vzz more positive, but uneven p orbitals, which aren't counted, often outweigh it.", "The gradient at Pt1 is what is left of large parts that cancel.", "The gradient at Au is less sure than the known error says. Those of linear gold(I) were 11 to 38% too small, and those of square-planar gold(III) up to 1.9 mm/s off, most of all where the measured one is near zero.", "At Pt1, Cu1 and Cu2, a coarser mesh of k-points may change the gradient by up to a quarter, or by 0.04 × 10²¹ V/m² where it is small.", "We haven't compared a gradient at Pt1 with measurement, so the known error doesn't cover it.", "Where the asymmetry is near 1, Vzz's sign and axis say little."]}, "run_times": {"this_property": ["r²SCAN single point with electric field gradients (12 atoms, 1,152 k-points): 2.1 min on 4 vCPUs (Intel Xeon).", "r²SCAN single point with electric field gradients on a coarser k-mesh as a check (12 atoms, 540 k-points): 70 s on 4 vCPUs (Intel Xeon).", "r²SCAN single point (12 atoms, 540 k-points): 93 s on 4 vCPUs (Intel Xeon).", "Together these used 19 vCPU-minutes."]}}